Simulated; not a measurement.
{"material": "A free film of cubic (Fm-3m) ZrO2 with (110) faces, 5 layers of cations thick, at its crystal's own lattice, bare", "series": ["A free film of cubic (Fm-3m) ZrO2 with (110) faces, at its crystal's own lattice, bare. What changes is the thickness.", "A free film of ZrO2 with faces that come from the fluorite cube's {110}, 5 layers of cations thick, at its crystal's own lattice, bare. What changes is the phase and its face.", "A free film of a compound in the phase cubic (Fm-3m) with (110) faces, 5 layers of cations thick, at its crystal's own lattice, bare. What changes is the compound."], "method": "Plane-wave PAW DFT in VASP 6.6.1, with static nuclei and a 600 eV cutoff, on a neutral periodic film of Zr10O20 with 14 Å of vacuum and a dipole correction. It was cut from the crystal's r²SCAN+rVV10 structure (indexed on a cell of 5.080, 5.080 and 5.080 Å at 90.0°, 90.0° and 90.0°), with a face of 5.080 × 7.184 Å at 90.0°. Energies are on a 2×1 k-mesh that is shifted off Γ. Levels are on a 2×2 one with Γ, which can miss a band's edge, and so are HSE06's energies, as differences from r²SCAN+rVV10's. One-shot HSE06 is HSE06's energy and levels on r²SCAN+rVV10's orbitals, without self-consistency. There is no vibrational energy, substrate or electrode. The learned potential PET-MAD, with an electrostatic term of ours, relaxed 219 arrangements of a face on 1 cut between the layers of cations, with the inside held, and then 16 whole films. With its steps, r²SCAN+rVV10 relaxed 3 structures, and this is the lowest that keeps the phase. The others ended -0.96 and -0.97 eV from it. No larger cell was searched, and no other phase unless the film fell into it. It was held to the symmetry that it was cut with. The other functionals' values are single points on that structure and on its crystal's. By our own marks, a film keeps its phase if at most a twentieth of its middle layers' bonds break, as few are new, and as vectors they lie within 0.11 Å of the crystal's on average. A bond that moves by over 1.2 Å counts as broken.", "known_errors": ["r²SCAN+rVV10's bare surface energies, as means over Wulff shapes, against 17 measured on oxides, nearly all by calorimetry on powders: 28% off on average (our mark is 25%), and 7 are too large in size; the changes between them are 79% off (mark 50%), and 37 of 49 go the right way. This missed our marks. The measurements disagree too: monoclinic ZrO2 has 3.45 J/m² by its heat of solution (Radha et al., 2009), and 1.93 by that of adsorbing water (Drazin and Castro, 2015).", "r²SCAN+rVV10's shifts of the outer atoms, against 18 from diffraction on TiO2, Al2O3, MgO and ZnO: 64% off on average (our mark is 40%), and 12 are too large in size; 16 of 18 have the right sign. This missed our marks.", "The crystals' ionisation energies in HSE06, one-shot or self-consistent, against 9 from photoemission on oxides and GaN: 7% off on average (our mark is 10%), and 3 are too large in size; the changes between them are 71% off (mark 50%), and 24 of 27 go the right way. This missed our marks.", "A search with twice the effort, from another seed, found a lower form, by over 0.02 J/m², in 0 of 40 bare films that keep their phase. The largest gain was 0.00 J/m², or 0% of their mean surface energy.", "The records give the forms so found, but a film with no such start may have missed as much.", "In PBEsol, Quantum ESPRESSO's energies for each area differ from VASP's by 1.1% on average, in 82 of our bare films.", "On average over the 319 of our bare ZrO2 films that had both, one-shot HSE06 differs from self-consistent HSE06 by 0.2% in the energy for each area, +0.05 eV (+0.6%) in the ionisation energy and +0.12 eV (+2.4%) in the gap."], "thickness_at_the_crystal's_density_nm": 0.9, "r²SCAN+rVV10_phase": "Of the 48 bonds that its middle has as cut, it has broken 0, and it has made 0 new. As vectors they lie 0.11 Å from the crystal's. The coordination there is 8.0. So it keeps its phase, but only while its symmetry is held. Without its symmetry, the lowest film that was found lies 0.97 eV a cell (97 meV per cation) lower in r²SCAN+rVV10, at the same lattice. Of the 48 bonds that that one's middle has as cut, it has broken 2, and it has made 0 new. As vectors they lie 0.42 Å from the crystal's. The coordination there is 7.5. So it has left its phase, as it was cut. Of the compound's crystals that we calculated, each turned and strained to fit, the nearest to its middle is cubic P-43m (the rhombohedral R3m phase before any strain), with the atoms a root-mean-square 0.24 Å off, and the next is tetragonal (P4₂/nmc), at 0.29 Å. That is no close fit.", "energies": {"about": "The film's energy over that of its crystal, for the area of its two faces, so it's their mean.", "surface_energy_J_per_m2": {"r²SCAN+rVV10": 1.845, "r²SCAN": 1.607, "PBEsol": 1.517, "LDA": 1.748, "one-shot HSE06": 1.523, "HSE06": 1.523, "spread_as_percent_of_the_main_value": 18}, "the_compound's_usual_phase": "monoclinic (P2₁/c)", "the_film's_energy_over_that_phase's_crystal_meV_per_cation": {"r²SCAN+rVV10": 978.7, "r²SCAN": 899.7, "PBEsol": 834.2, "LDA": 891.1, "one-shot HSE06": 868.0, "HSE06": 863.8}, "its_own_crystal's_part_of_that_meV_per_cation": {"r²SCAN+rVV10": 138.1, "r²SCAN": 167.6, "PBEsol": 143.3, "LDA": 94.9, "one-shot HSE06": 174.4, "HSE06": 169.9}}, "r²SCAN+rVV10_stress": {"about": "The film's stress beyond its crystal's, as the mean of its two faces. It's positive where a face would shrink, and x is along the cell's first axis.", "surface_stress_N_per_m": {"xx": -1.83, "yy": 5.97, "xy": -0.02}}, "levels_eV": {"the_top's_vacuum_over_the_bottom's": {"r²SCAN+rVV10": 0.0, "r²SCAN": 0.0, "PBEsol": 0.0, "LDA": 0.0, "HSE06": 0.0}, "about_the_edges": "Against the vacuum beside each face. The film's own edges are its last filled and first empty levels, wherever in the film they lie. The crystal's edges are those of the bulk, placed by the mean potential at the middle layers' cations, so they leave out surface states and confinement.", "the_film's_own_edges": {"r²SCAN+rVV10": {"top": {"ionisation_energy": 4.96, "electron_affinity": 1.73}, "bottom": {"ionisation_energy": 4.96, "electron_affinity": 1.73}, "gap": 3.23}, "one-shot HSE06": {"top": {"ionisation_energy": 5.71, "electron_affinity": 1.31}, "bottom": {"ionisation_energy": 5.71, "electron_affinity": 1.31}, "gap": 4.4}, "HSE06": {"top": {"ionisation_energy": 5.62, "electron_affinity": 1.4}, "bottom": {"ionisation_energy": 5.62, "electron_affinity": 1.4}, "gap": 4.22}}, "the_crystal's_edges": {"r²SCAN+rVV10": {"top": {"ionisation_energy": 5.62, "electron_affinity": 1.75}, "bottom": {"ionisation_energy": 5.62, "electron_affinity": 1.75}, "gap": 3.87}, "one-shot HSE06": {"top": {"ionisation_energy": 6.32, "electron_affinity": 1.26}, "bottom": {"ionisation_energy": 6.32, "electron_affinity": 1.26}, "gap": 5.06}, "HSE06": {"top": {"ionisation_energy": 6.25, "electron_affinity": 1.28}, "bottom": {"ionisation_energy": 6.25, "electron_affinity": 1.28}, "gap": 4.97}}}, "r²SCAN+rVV10_structure": {"about": "Coordinations are Hoppe's effective ones, with their weighted bond lengths. An anion's charge is Bader's, with its hydrogens'. A face's anions are those down to 1.2 Å under its outer layer of cations.", "space_group_within_0.05_A": "Pmmm", "its_cut_leaves_two_like_faces": true, "the_crystal": {"coordination": 8.0, "bond_A": 2.2, "bader_charge_e": 2.71, "anions": ["8 O on 4 cations at 2.20 Å, -1.36 e"]}, "layers_of_cations_from_the_top": {"coordination": [5.8, 7.8, 8.0, 7.8, 5.8], "bond_A": [2.122, 2.2, 2.2, 2.2, 2.122], "bader_charge_e": [2.62, 2.7, 2.71, 2.7, 2.62]}, "spacings_between_them_A": [1.449, 1.935, 1.935, 1.449], "their_changes_from_the_crystal's_percent": [-19.3, 7.7, 7.7, -19.3], "each_face's_anions_and_any_foreign_ones_inside": {"top": ["4 O on 3 cations at 2.17 Å, -1.33 e"], "bottom": ["4 O on 3 cations at 2.17 Å, -1.33 e"]}, "cell_A": [[5.08, 0.0, 0.0], [0.0, 7.184, 0.0], [0.0, 0.0, 21.2]], "fractional_positions": {"O": "0.7589 0.7500 0.6703; 0.7589 0.2500 0.6703; 0.2411 0.2500 0.6703; 0.2411 0.7500 0.6703; 0.2512 0.5000 0.5847; 0.2512 0.0000 0.5847; 0.7488 0.5000 0.5847; 0.7488 0.0000 0.5847; 0.7510 0.2500 0.5000; 0.7510 0.7500 0.5000; 0.2490 0.7500 0.5000; 0.2490 0.2500 0.5000; 0.2512 0.0000 0.4153; 0.2512 0.5000 0.4153; 0.7488 0.0000 0.4153; 0.7488 0.5000 0.4153; 0.2411 0.7500 0.3297; 0.2411 0.2500 0.3297; 0.7589 0.2500 0.3297; 0.7589 0.7500 0.3297", "Zr": "0.0000 0.0000 0.6596; 0.0000 0.5000 0.6596; 0.5000 0.2500 0.5913; 0.5000 0.7500 0.5913; 0.0000 0.5000 0.5000; 0.0000 0.0000 0.5000; 0.5000 0.7500 0.4087; 0.5000 0.2500 0.4087; 0.0000 0.0000 0.3404; 0.0000 0.5000 0.3404"}}, "run_times": ["a crystal's r²SCAN+rVV10 relaxation in VASP, with steps from PET-MAD, 2 runs (12 atoms): 330 to 446 s each on 8 vCPUs (Intel Xeon).", "a search of the faces with the learned potential PET-MAD, 2 runs (30 atoms): 196 to 281 s each on 16 vCPUs (AMD EPYC, Intel Xeon).", "a film's r²SCAN+rVV10 relaxation in VASP, with steps from PET-MAD, 3 runs (30 atoms): 268 to 1,800 s each on 16 vCPUs (AMD EPYC, Intel Xeon).", "a film's single points in VASP, in r²SCAN+rVV10, r²SCAN, PBEsol and the LDA, with Bader's charges by critic2 (30 atoms): 277 s on 16 vCPUs (AMD EPYC).", "a film's one-shot HSE06 single point in VASP, after one in r²SCAN+rVV10 (30 atoms): 306 s on 16 vCPUs (AMD EPYC).", "a film's HSE06 single point in VASP, after one in r²SCAN+rVV10 (30 atoms): 1,853 s on 16 vCPUs (Intel Xeon).", "a crystal's single points in VASP, in r²SCAN+rVV10, r²SCAN, PBEsol and the LDA, with Bader's charges by critic2, 2 runs (12 atoms): 159 to 314 s each on 8 vCPUs (AMD EPYC).", "a crystal's one-shot HSE06 single point in VASP, after one in r²SCAN+rVV10, 3 runs (12 atoms): 183 to 197 s each on 8 vCPUs (AMD EPYC).", "a crystal's HSE06 single point in VASP, after one in r²SCAN+rVV10, 3 runs (12 atoms): 572 to 1,353 s each on 32 vCPUs (AMD EPYC, Intel Xeon).", "a crystal's r²SCAN+rVV10 relaxation in VASP, with steps from PET-MAD, 10 runs (12 to 24 atoms): 274 to 1,537 s each on 16 vCPUs (AMD EPYC, Intel Xeon).", "a crystal's single points in VASP, in r²SCAN+rVV10, r²SCAN, PBEsol and the LDA, with Bader's charges by critic2 (12 atoms): 179 s on 16 vCPUs (AMD EPYC)."]}